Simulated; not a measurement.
{"formula": "Ti2Se9", "space_group": "P-1", "property": "band gap under pressure", "method": {"name": "r²SCAN+rVV10, from cells of slightly less and more volume with the shape and atoms relaxed, at 0 K", "program": "dft", "known_error": "In our tests of r²SCAN on nine mostly stiff crystals without moments, the gap's dE/d ln V was on average 1.0 eV from the measured one and its dE/dP 7 meV per GPa, though a soft crystal's error per GPa can be many times that."}, "notes": ["Its molecules, chains or layers are only weakly bound to one another, so the modulus, and any slope per GPa, is rough."], "caution": "Some of these results are doubtful; see the notes after them.", "values": {"gap_slope_with_pressure_meV_per_GPa": -48.5, "gap_slope_with_log_volume_eV": 0.76, "least_direct_gap_slope_with_log_volume_eV": 0.59, "hydrostatic_bulk_modulus_GPa": 15.7}, "structure": {"cell": {"a": 8.189, "b": 8.294, "c": 8.43, "alpha": 97.52, "beta": 95.21, "gamma": 91.06}, "sites": [["Ti", "2i", 0.0893, 0.1491, 0.1152], ["Ti", "2i", 0.4052, 0.3899, 0.3499], ["Se", "2i", 0.052, 0.5897, 0.7731], ["Se", "2i", 0.0812, 0.8414, 0.1611], ["Se", "2i", 0.1125, 0.281, 0.4156], ["Se", "2i", 0.1638, 0.0224, 0.8252], ["Se", "2i", 0.2258, 0.4277, 0.0881], ["Se", "2i", 0.3116, 0.6641, 0.508], ["Se", "2i", 0.4079, 0.0942, 0.1949], ["Se", "2i", 0.468, 0.3154, 0.6459], ["Se", "2i", 0.4758, 0.6923, 0.9214]], "relaxed_in": "r²SCAN+rVV10", "starting_structure": "a guess, made by putting other elements into another crystal's structure, and relaxing or resizing it with learned potentials"}, "ground_state": {"method": "r²SCAN+rVV10", "program": "dft", "energy_above_hull_meV_per_atom": 26, "band_gap_eV": 0.77, "magnetic_order": "none"}, "notes_on_the_results": {"notes": ["With 2% less and more volume (steps of 0.02 in ln V), and the shape and atoms relaxed, the pressure changes by +0.34 and −0.28 GPa, which is a bulk modulus of 15.7 GPa. Each 1% of volume changes a by 0.28%, b by 0.38% and c by 0.43%, and the angles too.", "The r²SCAN+rVV10 gap changes by −14 meV when squeezed and by +16 meV when stretched, so dE/d ln V is 0.76 eV and dE/dP is −48.5 meV per GPa.", "The least direct gap changes by −11 meV when squeezed and by +13 meV when stretched, so its dE/d ln V is 0.59 eV and its dE/dP is −37.7 meV per GPa.", "A slope of under 1 eV in the volume is within the method's error, so even its sign is unsure.", "The remaining notes are on the crystal's structure and ground state.", "At its size, the gap in r²SCAN+rVV10 is typically 20 to 40% too narrow, by our tests, and can be under half the real one."]}, "run_times": {"this_property": ["r²SCAN+rVV10 relaxation in a fixed cell, 11 runs (22 atoms, 90 k-points): from 37 s (1 step) to 2.7 min (7 steps) on 16 vCPUs (AMD EPYC), summing to 21 min.", "r²SCAN+rVV10 single point with band energies, 3 runs (22 atoms, 48 k-points, bands at 58 k-points): 33 to 37 s each on 16 vCPUs (AMD EPYC), summing to 1.7 min.", "Together these used 6.1 vCPU-hours."]}}